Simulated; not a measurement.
{"formula": "MgZn2Te3", "space_group": "Cc", "property": "point defect", "of": {"defect": "Li on Mg's site"}, "method": {"name": "r²SCAN+rVV10 supercell at one k-point, searched from several starting structures in PBEsol, corrected for its size, and set against HSE06's band edges", "program": "VASP 6.6.1, with our DFT code for the band edges and the permittivity, and pydefect 0.10.1 for the correction", "known_error": "Twenty-four acceptors' levels were 0.26 eV from measured ones on average, and mostly too deep; formation energies were 0.5 eV off for Schottky and Frenkel pairs, nearly all in halides, and a like calculation of neutral oxygen vacancies was 0.8 eV off."}, "notes": ["Charges from +1 to −1 were calculated, in a supercell of 48 atoms whose images lie 11.6 Å apart. There, at one mean-value k-point, away from Γ, VASP relaxed seven defect structures with PBEsol, and then, with r²SCAN+rVV10, the best at each charge that the defect held. A relaxation stops, often at its first step in the second functional, once it is predicted to gain under 4 meV more in the first or 8 meV in the second, and that gain is counted. One that runs out of steps may have up to 50 meV left. The size correction (after Kumagai and Oba) uses a static permittivity of 9.2 to 9.3 by axis.", "The remaining notes are on the crystal's structure and ground state.", "The gap in r²SCAN+rVV10 is typically 20 to 30% too narrow, by our tests.", "With spin–orbit coupling a gap in r²SCAN+rVV10 is usually too narrow, so it needn't be nearer the real one than the gap without."], "caution": "Some of these results are doubtful; see the notes after them.", "values": {"host_band_gap_eV": 2.59, "stable_charges": [0, -1], "transition_levels": [{"charges": "0/-1", "above_valence_band_eV": 0.08, "below_conduction_band_eV": 2.51, "kind": "shallow acceptor"}], "formation_energy_with_fermi_level_at_valence_band_top_eV": {"0": 1.1, "-1": 1.18}, "formation_energy_with_fermi_level_in_mid_gap_eV": -0.11, "growth_for_these_energies": {"favours_the_defect": "most", "chemical_potentials_from_elements_at_0_K_eV": {"Li": -1.72, "Mg": -1.97}, "in_equilibrium_with": ["the phases into which the crystal would decompose, in its place", "solid MgTe from the Materials Project", "solid Li₂Te from the Materials Project", "solid MgTe₂ from the Materials Project"]}}, "structure": {"cell": {"a": 7.594, "b": 13.187, "c": 7.57, "beta": 109.24}, "sites": [["Mg", "4a", 0, 0.0854, 0], ["Zn", "4a", 0.0005, 0.2537, 0.4993], ["Zn", "4a", 0.0011, 0.417, -0.0005], ["Te", "4a", 0.3681, 0.4094, 0.1139], ["Te", "4a", 0.3702, 0.2424, 0.6284], ["Te", "4a", 0.3875, 0.082, 0.1295]], "relaxed_in": "r²SCAN+rVV10", "starting_structure": "a calculated one from the Alexandria database"}, "ground_state": {"method": "r²SCAN+rVV10", "program": "our DFT code", "energy_above_hull_meV_per_atom": 15, "magnetic_order": "none"}, "notes_on_the_results": {"notes": ["Aligned by the mean electrostatic potential, HSE06's valence-band top lies 0.27 eV below r²SCAN+rVV10's, and its conduction-band bottom 0.15 eV above r²SCAN+rVV10's, whose gap is 2.17 eV with the supercell's settings. These values leave out spin–orbit coupling, which narrows the ground state's gap by 0.25 eV. Unless it is said below, a deep level stays put while those edges move, so its depth changes by that edge's shift.", "The level (0/−1) is shallow: no deeper state of its hole was found by a search that began in PBEsol, and a hydrogen-like model with a calculated band mass of 0.5 free-electron masses binds it by roughly 0.08 eV.", "At a charge of −1, it has 4 Te at 2.68 Å, where Mg had 4 Te at 2.77 Å.", "These energies put the crystal 15 meV per atom above its competing phases of other formulas, which is within the functional's error, so it is taken as level with them, which narrows the chemical potentials' range or fixes them.", "With the Fermi level less than 1.41 eV below the conduction-band bottom its energy is below zero, so it would form until it had pushed the Fermi level back.", "Only the nearest neighbours are listed, so longer bonds may be left out. HSE06 often makes so wide a gap too narrow, by a few tenths of an eV or, in the widest, by over 2 eV, so levels may lie further from one edge or both than is given, and one just inside the true gap may be missed. The edges' error also passes into the formation energies of charged states, and of those with a shallow or localised carrier."]}, "run_times": {"this_property": ["Our DFT code, r²SCAN single point, 2 runs (12 atoms): 14 s (3×3×3 k-mesh) and 23 s (5×5×5 k-mesh) on 4 vCPUs.", "Our DFT code, r²SCAN single point with band energies, 3 runs (12 atoms): from 13 s (3×3×3 k-mesh, bands at 5 k-points) to 76 s (4×4×4 k-mesh, bands at 4 k-points) on 4 vCPUs, summing to 1.9 min.", "Our DFT code, HSE06 single point with band energies (12 atoms, 3×3×3 k-mesh, bands at 3 k-points): 2.2 min on 16 vCPUs (AMD EPYC).", "Our DFT code, r²SCAN DFPT Γ-point phonons, permittivity and Born charges with their ground state (12 atoms, 36 k-points, 6×6×6 k-mesh for the density and further k-points of its own for the field's response): 9 s on one H100 GPU.", "pydefect, finite-size charge corrections, 6 runs: 2 to 3 s each on 4 vCPUs (AMD EPYC), summing to 13 s.", "Its runs, timed or not, include those on the perfect crystal, and any on an element, but not those behind its hull of competing phases."]}}